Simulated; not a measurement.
{"series": "Loss of PF3 from M(PF3)5 as a neutral molecule, in the gas", "what_changes": "the central atom, M", "about": "These values are gathered from the members' own records, and the series may have further members that aren't given here. A pair of members is compared in the methods that have both. The methods disagree on it if two put it in opposite orders, each by more than any stated margin, and it's otherwise too close to tell if one is within that margin. Signs are counted likewise. A percentage is null where the mean size is within the margin. Agreement between methods doesn't show that they're right.", "quantities": [{"quantity": "the reaction's enthalpy at 298 K, in kJ/mol", "methods_and_checks": ["Single points, in Gaussian bases, on PBE0-D3(BJ) structures, with shared vibrational and spin–orbit terms. CCSD(T) is in a triple-zeta basis, with MP2's correction to quadruple zeta. A member may never have been made. The check that follows covers only the members that are marked as within it. On 25 measured binding enthalpies of neutral ligands (mostly CO on transition metals, and amines and ethers on group 13), ωB97M-V is off by a mean of 13 kJ/mol (12%), and misses the marks that were set beforehand."], "members": [{"member": "Cr(PF3)5", "note": "It's within the check.", "ωB97M-V": 158.8, "PBE0-D3(BJ)": 176.6, "r²SCAN-D4": 182.5, "ωB97M(2)": 188.5, "CCSD(T)": 173.8}, {"member": "Mo(PF3)5", "note": "It's within the check.", "ωB97M-V": 157.7, "PBE0-D3(BJ)": 169.7, "r²SCAN-D4": 166.8, "ωB97M(2)": 167.8, "CCSD(T)": 161.7}, {"member": "W(PF3)5", "note": "It's within the check.", "ωB97M-V": 187.3, "PBE0-D3(BJ)": 198.6, "r²SCAN-D4": 196.4, "ωB97M(2)": 196.7, "CCSD(T)": 185.2}, {"member": "Fe(PF3)5", "note": "It's within the check. The reaction energy by ωB97M(2) lies 114 kJ/mol outside the range of ωB97M-V, PBE0-D3(BJ) and r²SCAN-D4. Either side may be wrong, as where one determinant describes a species badly.", "ωB97M-V": 153.0, "PBE0-D3(BJ)": 159.3, "r²SCAN-D4": 191.1, "ωB97M(2)": 305.6}, {"member": "Ru(PF3)5", "note": "It's within the check.", "ωB97M-V": 179.2, "PBE0-D3(BJ)": 185.6, "r²SCAN-D4": 184.5, "ωB97M(2)": 190.5, "CCSD(T)": 179.6}, {"member": "Os(PF3)5", "note": "It's within the check.", "ωB97M-V": 219.7, "PBE0-D3(BJ)": 221.3, "r²SCAN-D4": 215.2, "ωB97M(2)": 222.7, "CCSD(T)": 206.7}], "agreement": {"margin": 4.0, "all methods": {"on_each_member's_sign": {"agree": 6, "disagree": 0}, "on_each_pair's_order": {"agree": 8, "disagree": 5, "too_close_to_tell": 2}}, "PBE0-D3(BJ) against ωB97M-V": {"on_each_member's_sign": {"agree": 6, "disagree": 0}, "on_each_pair's_order": {"agree": 14, "disagree": 0, "too_close_to_tell": 1}, "mean_difference": 9.23, "mean_absolute_difference_as_percent_of_the_mean_size": 5.2, "mean_absolute_difference_in_changes_between_members_as_percent_of_their_mean_size": 23.3}, "r²SCAN-D4 against ωB97M-V": {"on_each_member's_sign": {"agree": 6, "disagree": 0}, "on_each_pair's_order": {"agree": 10, "disagree": 3, "too_close_to_tell": 2}, "mean_difference": 13.5, "mean_absolute_difference_as_percent_of_the_mean_size": 8.5, "mean_absolute_difference_in_changes_between_members_as_percent_of_their_mean_size": 60.6}, "ωB97M(2) against ωB97M-V": {"on_each_member's_sign": {"agree": 6, "disagree": 0}, "on_each_pair's_order": {"agree": 8, "disagree": 5, "too_close_to_tell": 2}, "mean_difference": 36.0, "mean_absolute_difference_as_percent_of_the_mean_size": 20.5, "mean_absolute_difference_in_changes_between_members_as_percent_of_their_mean_size": 183.0}, "CCSD(T) against ωB97M-V": {"on_each_member's_sign": {"agree": 5, "disagree": 0}, "on_each_pair's_order": {"agree": 9, "disagree": 0, "too_close_to_tell": 1}, "mean_difference": 0.86, "mean_absolute_difference_as_percent_of_the_mean_size": 3.8, "mean_absolute_difference_in_changes_between_members_as_percent_of_their_mean_size": 40.7}}}, {"quantity": "the length of the bond that breaks, in Å", "methods_and_checks": ["Relaxed in PBE0-D3(BJ), in the DFT code. On 33 measured gas-phase bond lengths, PBE0-D3(BJ) is off by a mean of 0.009 Å (0.5%), and passes the marks that were set beforehand."], "members": [{"member": "Cr(PF3)5", "PBE0-D3(BJ)": 2.202}, {"member": "Mo(PF3)5", "PBE0-D3(BJ)": 2.35}, {"member": "W(PF3)5", "PBE0-D3(BJ)": 2.347}, {"member": "Fe(PF3)5", "PBE0-D3(BJ)": 2.086}, {"member": "Ru(PF3)5", "PBE0-D3(BJ)": 2.235}, {"member": "Os(PF3)5", "PBE0-D3(BJ)": 2.25}]}]}